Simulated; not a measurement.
{"material": "CuTe on Si(111)", "family": "metallic compounds on silicon and germanium", "design": {"semiconductor": "Si", "face": "(111)", "contact": "CuTe"}, "name": "CuTe on Si(111)", "semiconductor": "Si", "semiconductor_face": "(111)", "contact": "CuTe", "contact_structure": "relaxed from COD 1526237", "contact_space_group": "Pmmn", "spin": "none, so any magnetic order is left out", "terminating_element": null, "segregated_element": null, "method": "Periodic cells of alternating semiconductor and contact, each with two interfaces and its own orientation of the contact, which takes the strain. The learned potential PET-MAD chose each cell's endings and arrangement. Our DFT code then relaxed all but the semiconductor's middle in r²SCAN (PAW, 480 eV). A barrier joins r²SCAN's Fermi level to the bulk's HSE06 band edges through the electrostatic potential in that middle, with spin–orbit coupling in the valence edge. It and the interface energy are means of the cell's two interfaces. The interface energy is against the bulk semiconductor and the strained contact, whose strain energy is the learned potential's, at the chemical potentials given, which are in the middle of any range that is left free, and against the pure element for any added atoms. That with no reservoir has each cell at the potentials that favour it least, of those that the two crystals allow. A relaxation has settled once its forces are under 0.12 eV/Å and the next step promises under 0.03 eV, or once they are under 0.35 eV/Å and two steps have gained under 0.03 eV.", "check_against_measurements": {"summary": "This method failed its comparison with measurements on such contacts. Against published barriers of 12 compound contacts on Si and Ge, half of them sputtered nitrides and most with one reading, it was 0.30 eV off (root mean square). The difference between two contacts was 0.36 eV off, which is worse than the 0.26 eV of predicting none, and had the right sign in only 7 of 18 pairs that differ by 0.2 eV or more. Three of the nitrides, including the worst miss, had an amorphous layer at the interface, which the calculation lacks, but it fails without them too. SiGe and interface energies are unchecked. So these values are this method's, and aren't known to be a real contact's.", "properties": {}}, "notes": ["every interface is clean and at 0 K; the search lets the outer 3 to 4 Å of each crystal mix, which for a reactive metal can take up most or all of the contact, as that may be only 11 Å thick", "the search is short and can miss the lowest arrangement, and the barriers have no image lowering or band bending", "the k-mesh is shifted to leave out the zone's centre, so states at a band's very edge aren't sampled; a negative barrier means that the Fermi level lies in the band, and its size is rough", "VASP supplied the band edges' small steps from the k-mesh to the true extrema, and the spin–orbit shift"], "caution": "Some of these results are doubtful; see the notes after them.", "electron_barrier_eV": 0.44, "hole_barrier_eV": 0.68, "hse06_band_gap_eV": 1.12, "interface_energy_J_per_m2": 0.62, "interface_energy_with_no_reservoir_J_per_m2": 0.65, "values_are": "means over the cells", "cells_without_a_result": 0, "barrier_standard_error_eV": 0.15, "barrier_standard_error_is": "from the difference between a cell's two interfaces", "chemical_potentials_against_the_elements_eV": {"Si": 0.0, "Cu": -0.08, "Te": -0.08}, "cells": [{"contact_face": "(010)", "contact_strains_percent": [4.5, 2.9], "area_angstrom2": 51.3, "formula": "Cu12Si63Te15", "electron_barrier_eV": 0.5, "hole_barrier_eV": 0.62, "interface_energy_J_per_m2": 0.55, "rough_electron_barriers_at_the_semiconductors_upper_and_lower_faces_from_the_field_in_its_middle_eV": [0.31, 0.7], "k_mesh": [4, 4, 1], "largest_force_eV_per_angstrom": 0.084, "relaxation_settled": true, "thickest_mixed_layer_angstrom": 0.0, "contact_atoms": 27, "contact_atoms_over_3.6_angstrom_from_the_semiconductors": 17, "structure_from_the_learned_potential": {"lattice_angstrom": [[0.0, 6.662, 0.0], [-7.693, 0.0, 0.0], [3.433, -1.034, 39.169]], "species": ["Te", "Cu", "Te", "Te", "Te", "Cu", "Cu", "Si", "Si", "Si", "Si", "Si", "Si", "Si", "Si", "Si", "Si", "Si", "Si", "Si", "Si", "Si", "Si", "Si", "Si", "Si", "Si", "Si", "Si", "Si", "Si", "Si", "Si", "Si", "Si", "Si", "Si", "Si", "Si", "Si", "Si", "Si", "Si", "Si", "Si", "Si", "Si", "Si", "Si", "Si", "Si", "Si", "Si", "Si", "Si", "Si", "Si", "Si", "Si", "Si", "Si", "Si", "Si", "Si", "Si", "Si", "Si", "Si", "Si", "Si", "Te", "Cu", "Cu", "Te", "Te", "Cu", "Te", "Te", "Cu", "Cu", "Te", "Te", "Cu", "Cu", "Te", "Te", "Cu", "Cu", "Te", "Te"], "cartesian_positions_angstrom": [[-5.753, 5.782, -16.025], [-3.466, 0.308, -15.311], [-1.835, 5.498, -13.893], [-4.311, 2.507, -13.858], [-7.149, 2.017, -13.843], [-4.626, 5.125, -13.781], [-6.854, 6.126, -13.67], [-5.752, 5.519, -11.622], [-1.915, 5.606, -11.362], [-3.895, 2.228, -11.328], [-7.622, 2.204, -11.325], [-1.91, 3.348, -10.672], [-3.901, 6.637, -10.643], [-7.617, 6.622, -10.613], [-5.766, 3.412, -10.548], [-1.918, 3.319, -8.282], [-3.852, 6.666, -8.27], [-7.676, 6.652, -8.25], [-5.766, 3.346, -8.21], [-1.918, 1.101, -7.474], [-3.83, 4.448, -7.462], [-0.007, 4.44, -7.453], [-5.765, 1.111, -7.456], [-5.77, 1.11, -5.104], [0.0, 4.442, -5.104], [-1.923, 1.11, -5.104], [-3.846, 4.442, -5.104], [-3.846, 2.221, -4.318], [-5.77, 5.552, -4.318], [0.0, 2.221, -4.318], [-1.923, 5.552, -4.318], [-3.846, 2.221, -1.963], [-5.77, 5.552, -1.963], [0.0, 2.221, -1.963], [-1.923, 5.552, -1.963], [-1.923, 3.331, -1.178], [-3.846, 6.662, -1.178], [-5.77, 3.331, -1.178], [0.0, 6.662, -1.178], [-1.923, 3.331, 1.178], [-3.846, 6.662, 1.178], [-5.77, 3.331, 1.178], [0.0, 6.662, 1.178], [0.0, 4.442, 1.963], [-1.923, 1.11, 1.963], [-3.846, 4.442, 1.963], [-5.77, 1.11, 1.963], [0.0, 4.442, 4.318], [-1.923, 1.11, 4.318], [-3.846, 4.442, 4.318], [-5.77, 1.11, 4.318], [-5.77, 5.552, 5.104], [0.0, 2.221, 5.104], [-1.923, 5.552, 5.104], [-3.846, 2.221, 5.104], [-3.851, 2.198, 7.455], [-7.697, 2.223, 7.457], [-1.932, 5.556, 7.464], [-5.768, 5.565, 7.477], [-1.945, 3.326, 8.215], [-5.758, 3.332, 8.224], [-0.014, 6.668, 8.238], [-3.841, 6.657, 8.304], [-1.844, 3.205, 10.553], [-5.842, 3.265, 10.569], [-0.056, 0.04, 10.585], [-3.813, 0.145, 10.686], [-0.016, 4.467, 11.31], [-5.84, 1.082, 11.47], [-1.877, 1.113, 11.672], [-3.83, 4.417, 11.743], [-1.777, 2.293, 13.739], [-0.822, 0.108, 13.727], [-0.158, 4.306, 13.787], [-5.973, 0.894, 13.972], [-0.307, 1.528, 15.752], [-2.492, -0.03, 15.724], [-2.866, 2.76, 16.025], [-0.817, 6.412, 17.685], [-0.877, 3.154, 17.679], [-6.485, 4.767, 17.567], [-6.442, 1.485, 17.771], [-0.389, 4.793, 19.592], [-0.448, 1.447, 19.744], [-2.58, 6.477, 19.61], [-2.565, 3.099, 19.69], [-0.928, 6.364, 21.57], [-0.838, 3.224, 21.595], [-6.432, 4.801, 21.637], [-6.678, 1.432, 21.961]]}, "structure_relaxed_in_r2scan": {"lattice_angstrom": [[0.0, 6.662, 0.0], [-7.693, 0.0, 0.0], [3.186, -0.427, 39.295]], "species": ["Te", "Cu", "Te", "Te", "Te", "Cu", "Cu", "Si", "Si", "Si", "Si", "Si", "Si", "Si", "Si", "Si", "Si", "Si", "Si", "Si", "Si", "Si", "Si", "Si", "Si", "Si", "Si", "Si", "Si", "Si", "Si", "Si", "Si", "Si", "Si", "Si", "Si", "Si", "Si", "Si", "Si", "Si", "Si", "Si", "Si", "Si", "Si", "Si", "Si", "Si", "Si", "Si", "Si", "Si", "Si", "Si", "Si", "Si", "Si", "Si", "Si", "Si", "Si", "Si", "Si", "Si", "Si", "Si", "Si", "Si", "Te", "Cu", "Cu", "Te", "Te", "Cu", "Te", "Te", "Cu", "Cu", "Te", "Te", "Cu", "Cu", "Te", "Te", "Cu", "Cu", "Te", "Te"], "cartesian_positions_angstrom": [[-5.633, 5.632, -16.082], [-3.611, 0.395, -15.123], [-1.818, 5.553, -13.915], [-4.377, 2.523, -13.802], [-7.194, 2.05, -13.823], [-4.597, 5.127, -13.756], [-6.823, 6.15, -13.697], [-5.751, 5.543, -11.642], [-1.918, 5.628, -11.376], [-3.925, 2.235, -11.28], [-7.634, 2.218, -11.299], [-1.927, 3.364, -10.679], [-3.91, 6.638, -10.628], [-7.616, 6.63, -10.611], [-5.786, 3.443, -10.535], [-1.926, 3.331, -8.286], [-3.854, 6.673, -8.262], [-7.685, 6.664, -8.252], [-5.778, 3.359, -8.2], [-1.922, 1.112, -7.476], [-3.836, 4.454, -7.461], [-0.019, 4.451, -7.452], [-5.77, 1.116, -7.457], [-5.77, 1.11, -5.104], [0.0, 4.442, -5.104], [-1.923, 1.11, -5.104], [-3.846, 4.442, -5.104], [-3.846, 2.221, -4.318], [-5.77, 5.552, -4.318], [0.0, 2.221, -4.318], [-1.923, 5.552, -4.318], [-3.846, 2.221, -1.963], [-5.77, 5.552, -1.963], [0.0, 2.221, -1.963], [-1.923, 5.552, -1.963], [-1.923, 3.331, -1.178], [-3.846, 6.662, -1.178], [-5.77, 3.331, -1.178], [0.0, 6.662, -1.178], [-1.923, 3.331, 1.178], [-3.846, 6.662, 1.178], [-5.77, 3.331, 1.178], [0.0, 6.662, 1.178], [0.0, 4.442, 1.963], [-1.923, 1.11, 1.963], [-3.846, 4.442, 1.963], [-5.77, 1.11, 1.963], [0.0, 4.442, 4.318], [-1.923, 1.11, 4.318], [-3.846, 4.442, 4.318], [-5.77, 1.11, 4.318], [-5.77, 5.552, 5.104], [0.0, 2.221, 5.104], [-1.923, 5.552, 5.104], [-3.846, 2.221, 5.104], [-3.849, 2.191, 7.446], [-7.695, 2.223, 7.456], [-1.928, 5.552, 7.464], [-5.763, 5.561, 7.476], [-1.949, 3.316, 8.218], [-5.749, 3.321, 8.223], [-0.007, 6.668, 8.239], [-3.836, 6.653, 8.307], [-1.839, 3.189, 10.554], [-5.821, 3.254, 10.566], [-0.049, 0.034, 10.583], [-3.782, 0.148, 10.688], [-0.006, 4.452, 11.274], [-5.824, 1.065, 11.467], [-1.851, 1.104, 11.716], [-3.82, 4.414, 11.77], [-1.838, 2.254, 13.83], [-0.846, 0.082, 13.747], [-0.24, 4.276, 13.732], [-5.955, 0.83, 13.976], [-0.19, 1.333, 15.839], [-2.495, 0.052, 15.76], [-3.044, 2.802, 16.051], [-0.829, 6.42, 17.752], [-1.106, 3.185, 17.702], [-6.683, 4.666, 17.275], [-6.468, 1.686, 17.926], [-0.264, 4.697, 19.519], [-0.323, 1.511, 19.965], [-2.457, 6.635, 19.724], [-2.587, 2.887, 19.942], [-0.628, 6.163, 21.586], [-0.862, 3.525, 21.765], [-6.247, 4.598, 21.431], [-6.845, 1.559, 22.313]]}}, {"contact_face": "(001)", "contact_strains_percent": [2.9, -4.1], "area_angstrom2": 51.3, "formula": "Cu14Si63Te16", "electron_barrier_eV": 0.37, "hole_barrier_eV": 0.75, "interface_energy_J_per_m2": 0.69, "rough_electron_barriers_at_the_semiconductors_upper_and_lower_faces_from_the_field_in_its_middle_eV": [0.61, 0.13], "k_mesh": [4, 4, 1], "largest_force_eV_per_angstrom": 0.084, "relaxation_settled": true, "thickest_mixed_layer_angstrom": 0.0, "contact_atoms": 30, "contact_atoms_over_3.6_angstrom_from_the_semiconductors": 18, "structure_from_the_learned_potential": {"lattice_angstrom": [[7.693, 0.0, 0.0], [-3.846, 6.662, 0.0], [-1.95, -0.289, 39.197]], "species": ["Te", "Te", "Te", "Cu", "Cu", "Te", "Si", "Si", "Si", "Si", "Si", "Si", "Si", "Si", "Si", "Si", "Si", "Si", "Si", "Si", "Si", "Si", "Si", "Si", "Si", "Si", "Si", "Si", "Si", "Si", "Si", "Si", "Si", "Si", "Si", "Si", "Si", "Si", "Si", "Si", "Si", "Si", "Si", "Si", "Si", "Si", "Si", "Si", "Si", "Si", "Si", "Si", "Si", "Si", "Si", "Si", "Si", "Si", "Si", "Si", "Si", "Si", "Si", "Si", "Si", "Si", "Si", "Si", "Si", "Cu", "Cu", "Te", "Te", "Te", "Cu", "Te", "Cu", "Te", "Te", "Te", "Te", "Cu", "Cu", "Cu", "Cu", "Cu", "Cu", "Cu", "Cu", "Te", "Te", "Te", "Te"], "cartesian_positions_angstrom": [[0.069, 4.903, -14.736], [0.068, 0.221, -14.824], [3.885, 2.792, -13.853], [2.425, 5.046, -13.792], [-2.307, 5.03, -13.808], [0.01, 2.198, -11.676], [-1.906, 5.551, -11.594], [1.919, 5.537, -11.592], [3.861, 2.258, -11.402], [0.011, 6.648, -10.72], [3.851, 6.483, -10.598], [5.707, 3.442, -10.551], [2.008, 3.431, -10.55], [0.005, 6.671, -8.326], [3.851, 6.666, -8.246], [-1.896, 3.33, -8.212], [1.908, 3.327, -8.212], [5.766, 1.1, -7.468], [1.936, 1.099, -7.467], [3.851, 4.44, -7.46], [0.007, 4.472, -7.454], [1.923, 1.11, -5.104], [0.0, 4.442, -5.104], [5.77, 1.11, -5.104], [3.846, 4.442, -5.104], [3.846, 2.221, -4.318], [1.923, 5.552, -4.318], [0.0, 2.221, -4.318], [-1.923, 5.552, -4.318], [3.846, 2.221, -1.963], [1.923, 5.552, -1.963], [0.0, 2.221, -1.963], [-1.923, 5.552, -1.963], [-1.923, 3.331, -1.178], [-3.846, 6.662, -1.178], [1.923, 3.331, -1.178], [0.0, 6.662, -1.178], [-1.923, 3.331, 1.178], [-3.846, 6.662, 1.178], [1.923, 3.331, 1.178], [0.0, 6.662, 1.178], [0.0, 4.442, 1.963], [1.923, 1.11, 1.963], [3.846, 4.442, 1.963], [5.77, 1.11, 1.963], [0.0, 4.442, 4.318], [1.923, 1.11, 4.318], [3.846, 4.442, 4.318], [5.77, 1.11, 4.318], [1.923, 5.552, 5.104], [3.846, 2.221, 5.104], [-1.923, 5.552, 5.104], [0.0, 2.221, 5.104], [-0.005, 2.204, 7.457], [-1.924, 5.546, 7.457], [1.912, 5.546, 7.456], [3.841, 2.241, 7.477], [3.84, 0.008, 8.221], [3.84, 6.642, 8.26], [-1.902, 3.332, 8.265], [1.891, 3.332, 8.268], [-0.01, 6.665, 10.566], [3.836, 6.636, 10.635], [-1.836, 3.376, 10.636], [1.821, 3.374, 10.64], [3.839, 4.366, 11.322], [5.753, 1.126, 11.351], [1.918, 1.123, 11.354], [-0.008, 4.561, 11.639], [-1.27, 5.04, 13.746], [1.323, 5.075, 13.759], [3.855, 3.876, 13.809], [5.604, 0.963, 13.886], [2.073, 0.944, 13.888], [3.831, 6.304, 13.924], [0.036, 3.612, 15.368], [5.648, 2.93, 18.197], [3.698, 4.53, 17.817], [-0.199, 4.794, 18.085], [-0.274, 1.036, 17.811], [3.631, 1.265, 17.812], [-2.133, 4.618, 20.022], [1.812, 4.058, 19.423], [1.627, 1.413, 19.436], [5.592, 1.036, 19.745], [7.468, -0.536, 19.97], [3.429, -0.058, 20.228], [-0.301, 2.826, 20.037], [3.745, 2.706, 20.137], [1.521, -0.234, 21.9], [5.455, -0.803, 21.6], [1.686, 2.77, 21.726], [5.614, 2.775, 21.882]]}, "structure_relaxed_in_r2scan": {"lattice_angstrom": [[7.693, 0.0, 0.0], [-3.846, 6.662, 0.0], [-1.541, -1.094, 39.15]], "species": ["Te", "Te", "Te", "Cu", "Cu", "Te", "Si", "Si", "Si", "Si", "Si", "Si", "Si", "Si", "Si", "Si", "Si", "Si", "Si", "Si", "Si", "Si", "Si", "Si", "Si", "Si", "Si", "Si", "Si", "Si", "Si", "Si", "Si", "Si", "Si", "Si", "Si", "Si", "Si", "Si", "Si", "Si", "Si", "Si", "Si", "Si", "Si", "Si", "Si", "Si", "Si", "Si", "Si", "Si", "Si", "Si", "Si", "Si", "Si", "Si", "Si", "Si", "Si", "Si", "Si", "Si", "Si", "Si", "Si", "Cu", "Cu", "Te", "Te", "Te", "Cu", "Te", "Cu", "Te", "Te", "Te", "Te", "Cu", "Cu", "Cu", "Cu", "Cu", "Cu", "Cu", "Cu", "Te", "Te", "Te", "Te"], "cartesian_positions_angstrom": [[1.153, 5.078, -13.87], [1.315, -0.127, -13.982], [4.6, 2.258, -13.893], [3.594, 4.537, -14.257], [-1.427, 4.285, -13.631], [-0.064, 2.238, -11.727], [-2.014, 5.684, -11.569], [1.74, 5.527, -11.463], [3.877, 2.24, -11.469], [-0.102, 6.707, -10.625], [3.714, 6.549, -10.61], [5.652, 3.481, -10.598], [1.98, 3.373, -10.59], [-0.06, 6.693, -8.269], [3.756, 6.667, -8.258], [-1.937, 3.394, -8.243], [1.897, 3.31, -8.242], [5.708, 1.152, -7.474], [1.856, 1.096, -7.46], [3.804, 4.454, -7.458], [-0.007, 4.477, -7.463], [1.923, 1.11, -5.104], [0.0, 4.442, -5.104], [5.77, 1.11, -5.104], [3.846, 4.442, -5.104], [3.846, 2.221, -4.318], [1.923, 5.552, -4.318], [0.0, 2.221, -4.318], [-1.923, 5.552, -4.318], [3.846, 2.221, -1.963], [1.923, 5.552, -1.963], [0.0, 2.221, -1.963], [-1.923, 5.552, -1.963], [-1.923, 3.331, -1.178], [-3.846, 6.662, -1.178], [1.923, 3.331, -1.178], [0.0, 6.662, -1.178], [-1.923, 3.331, 1.178], [-3.846, 6.662, 1.178], [1.923, 3.331, 1.178], [0.0, 6.662, 1.178], [0.0, 4.442, 1.963], [1.923, 1.11, 1.963], [3.846, 4.442, 1.963], [5.77, 1.11, 1.963], [0.0, 4.442, 4.318], [1.923, 1.11, 4.318], [3.846, 4.442, 4.318], [5.77, 1.11, 4.318], [1.923, 5.552, 5.104], [3.846, 2.221, 5.104], [-1.923, 5.552, 5.104], [0.0, 2.221, 5.104], [-0.01, 2.204, 7.456], [-1.93, 5.549, 7.46], [1.906, 5.544, 7.456], [3.835, 2.247, 7.47], [3.836, 0.019, 8.214], [3.827, 6.645, 8.256], [-1.91, 3.332, 8.258], [1.885, 3.332, 8.269], [-0.006, 6.684, 10.549], [3.818, 6.647, 10.628], [-1.831, 3.388, 10.621], [1.817, 3.383, 10.638], [3.844, 4.375, 11.3], [5.744, 1.149, 11.354], [1.909, 1.126, 11.324], [-0.008, 4.582, 11.606], [-1.014, 5.09, 13.699], [1.476, 5.07, 13.789], [3.857, 3.892, 13.809], [5.531, 0.978, 13.893], [1.99, 0.867, 13.854], [3.693, 6.302, 14.025], [0.081, 3.683, 15.436], [5.735, 2.947, 17.998], [3.643, 4.514, 17.918], [-0.153, 4.81, 18.15], [-0.256, 0.994, 17.924], [3.576, 1.429, 17.903], [-2.218, 4.597, 19.904], [1.804, 4.208, 19.697], [1.576, 1.391, 19.66], [5.57, 1.141, 19.784], [7.376, -0.545, 20.087], [3.481, -0.086, 20.23], [-0.324, 2.913, 20.079], [3.647, 2.617, 20.314], [1.552, -0.331, 21.841], [5.451, -0.63, 21.775], [1.608, 2.861, 21.906], [5.582, 2.861, 21.911]]}}], "notes_on_the_results": {"notes": ["the learned potential has this contact's own cell up to 4% from r²SCAN's, so its choice of cells, and the strain energy that the interface energy rests on, are less sure"]}, "run_times": ["structure search with the learned potential PET-MAD, 2 runs (90 to 93 atoms): 314 to 617 s each on 16 vCPUs (AMD EPYC, Intel Xeon).", "r²SCAN relaxation in our DFT code, 2 runs (90 to 93 atoms): 96 to 143 s each on 16 vCPUs (AMD EPYC).", "r²SCAN single point in our DFT code (90 atoms): 217 s on 16 vCPUs (AMD EPYC).", "r²SCAN single point in our DFT code (93 atoms): 84 s on 16 vCPUs (AMD EPYC)."]}